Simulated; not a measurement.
{"formula": "NaCoF3", "space_group": "Pnma", "property": "refractive index and optical absorption", "method": {"name": "r²SCAN+U by independent particles, moved to HSE06's gap, without excitons, local fields, phonons or spin–orbit coupling", "program": "dft", "known_error": "We have no test on magnets, and in our tests on 54 other crystals with direct gaps over 1.2 eV, it missed the refractive index measured below the gap by 3% on average."}, "notes": ["In a magnet one shift for all transitions is crude, and those within an ion's own shell, which colour many such crystals, are missing.", "The onsets share the error of HSE06's gap. In our tests on 44 magnetic insulators of 3d metals, HSE06 missed the measured gap, mostly an edge of absorption, by 0.7 eV on average, and was usually too wide.", "The remaining notes are on the crystal's structure and ground state.", "In our tests on five chlorides and bromides, the gap in r²SCAN with a U was up to 1.5 eV too narrow. We have tested no fluoride, whose gap may be several eV too narrow.", "r²SCAN+U can choose the wrong magnetic order, or give one to a crystal that really has none."], "structure": {"cell": {"a": 5.612, "b": 7.722, "c": 5.406}, "sites": [["Na", "4c", 0.0615, 0.25, 0.4858], ["Co", "4a", 0, 0, 0], ["F", "4c", 0.4549, 0.25, 0.6135], ["F", "8d", 0.1971, 0.5568, 0.6931]], "relaxed_in": "r²SCAN+U (U = 2.3 eV on Co)", "starting_structure": "a measured one from the Crystallography Open Database"}, "values": {"refractive_index_at_long_wavelengths": 1.47, "electronic_permittivity": 2.15, "refractive_index_at_589_nm": 1.48, "refractive_index_at_589_nm_by_polarisation": {"along a": 1.48, "along b": 1.47, "along c": 1.48}, "birefringence_at_long_wavelengths": 0.004, "birefringence_at_589_nm": 0.004, "abbe_number": 70, "onset_of_direct_absorption_at_1_per_μm_eV": 6.25, "onset_above_band_gap_eV": 1.18, "onset_of_direct_absorption_at_10_per_μm_eV": 6.31, "direct_absorption_at_589_nm_per_μm": 0, "efficiency_of_an_ideal_solar_cell_0.5_μm_thick_by_direct_absorption_percent": 0.0}, "measured": ["Measured: refractive index 1.455 (at 589 nm)."], "ground_state": {"method": "r²SCAN+U", "program": "dft", "energy_above_hull_meV_per_atom": 0, "magnetic_order": "antiferromagnetic"}, "notes_on_the_results": {"notes": ["Every transition is moved up by 1.29 eV, which makes the least direct gap 5.11 eV, as in HSE06. The band gap in HSE06 is 5.08 eV, and without phonons nothing is absorbed between the two.", "The transition across r²SCAN+U's least direct gap, at Γ, is forbidden or nearly so: its Kane energy 2|p|²/m is under 0.01 eV. No transition at that point up to 3.0 eV higher has a mean Kane energy of 1 eV.", "Direct absorption that is under 1 per μm, but can still matter in a thick piece, begins at the least direct gap of 5.11 eV.", "The polarisations' onsets lie close together: their spread, from where one reaches 1 per μm to where all do, is 0.02 eV.", "Up to 12 eV, the mean ε₂, smoothed, has 5 peaks, of which the lowest in energy and the most prominent are 0.37 at 6.4 eV, 1.6 at 7.6 eV, 1.6 at 9.5 eV and 1.4 at 10.9 eV."]}, "run_times": {"this_property": ["HSE06 single point with band energies (20 atoms, 24 k-points, bands at 8 k-points, spin-polarised): 85 s on 16 vCPUs (AMD EPYC).", "r²SCAN+U single point with independent-particle optics, 2 runs (20 atoms, 180 k-points, spin-polarised): 70 s (1 k-point for the optics, 53 empty bands) and 13 min (74 empty bands) on 16 vCPUs (AMD EPYC).", "Together these used 4.1 vCPU-hours."]}}